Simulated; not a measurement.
{"formula": "SnNTe", "space_group": "P2_1/c", "property": "refractive index and optical absorption", "method": {"name": "r²SCAN+rVV10 by independent particles, moved to HSE06's gap, without excitons, local fields, phonons or spin–orbit coupling", "program": "dft", "known_error": "In our tests on 54 crystals with direct gaps over 1.2 eV, it missed the refractive index measured below the gap by 3% on average, while Abbe numbers were about a quarter too high, and absorption near the edge was often only half the measured."}, "notes": ["Local fields would lower the index and the absorption most for light polarised perpendicular to its layers. In our tests on four layered semiconductors, that index less the one within the layers was 0.2 to 0.6 too high, so a large birefringence may be half the real one, and a small one many times too small or of the wrong sign. If p, d or f levels of Te form a band edge, spin–orbit coupling mixes them, which can shrink the spread between polarisations.", "Coordinates of k are in the reciprocal axes of the conventional cell.", "The remaining notes are on the crystal's structure and ground state.", "Without spin–orbit coupling, a narrow gap in r²SCAN+rVV10 of a compound of Sb, Te, Hg or Tl can be too wide as well as too narrow.", "With spin–orbit coupling a gap in r²SCAN+rVV10 is usually too narrow, so it needn't be nearer the real one than the gap without."], "caution": "Some of these results are doubtful; see the notes after them.", "values": {"refractive_index_at_long_wavelengths": 4.38, "electronic_permittivity": 20.7, "refractive_index_at_589_nm": 2.68, "refractive_index_at_589_nm_by_polarisation": {"along c": 2.32, "along b": 2.32, "perpendicular to the bc plane": 3.41}, "birefringence_at_long_wavelengths": 2.585, "birefringence_at_589_nm": 1.083, "abbe_number": null, "onset_of_direct_absorption_at_1_per_μm_eV": 0.93, "onset_above_band_gap_eV": 0.01, "onset_of_direct_absorption_at_10_per_μm_eV": 1.06, "direct_absorption_at_589_nm_per_μm": 86, "efficiency_of_an_ideal_solar_cell_0.5_μm_thick_by_direct_absorption_percent": 30.1}, "structure": {"cell": {"a": 9.762, "b": 4.502, "c": 9.012, "beta": 102.69}, "sites": [["Sn", "4e", 0.1399, 0.2483, 0.4075], ["N", "4e", 0.4854, 0.0978, 0.9638], ["Te", "4e", 0.1641, 0.7505, 0.164]], "relaxed_in": "r²SCAN+rVV10", "starting_structure": "a calculated one from the Alexandria database"}, "ground_state": {"method": "r²SCAN+rVV10", "program": "dft", "energy_above_hull_meV_per_atom": 77, "magnetic_order": "none"}, "notes_on_the_results": {"notes": ["Every transition is moved up by 0.18 eV, which makes the least direct gap 0.92 eV, as in HSE06. That is also its band gap.", "The transition across r²SCAN+rVV10's least direct gap, at a point near k = (0.21, 0, −0.19), is allowed: its Kane energy 2|p|²/m is 2.93 eV, as a mean over polarisations. Another strong transition lies only 0.09 eV higher, and isn't counted.", "Some polarisation reaches 1 per μm at 0.92 eV, and at 1.42 eV all of them do, a spread of 0.49 eV. The first polarisation lies along c and the last perpendicular to the bc plane, 90° apart.", "Up to 8 eV, the mean ε₂, smoothed by 0.1 eV, has peaks of 53 at 1.8 eV and 8.1 at 5.2 eV.", "Light of 589 nm lies above the direct gap, so the index there is the real part of a complex one, which we haven't tested and which can change fast with the wavelength. The mean index doesn't rise from 656 nm to 486, where it is 4.40 and 1.97, so it has no Abbe number.", "The mean indices, the absorption, its onsets and the efficiency are from n and k averaged over the three principal polarisations, whose permittivities are the eigenvalues of the complex tensor. The electronic permittivity is the mean of those eigenvalues in the static limit, and so needn't be the mean index squared. At 589 nm the three polarisations have indices of 2.32, 2.32 and 3.41, and coefficients 4πk/λ of 123, 122 and 13 per μm. The onsets that are given for single polarisations are for linear ones, which needn't be these. Where the polarisations differ much, a real film or powder can be far from their mean, depending on its grains' size and orientation. For the first and second polarisations, ε₁ is negative, and a flat face would reflect 79% of the light, so the coefficient says how fast light dies away inside the crystal, and not how much of a beam is absorbed. Strong transitions at lower photon energies push at least one polarisation's ε₁ near or below zero there. Local fields and those transitions' lifetimes would move and weaken that resonance, so the values at this wavelength are only rough.", "Sunlight (AM1.5G) offers 52.0 mA/cm² above the band gap of 0.92 eV, of which a film 500 nm thick on a mirror, with no reflection at its front, absorbs 51.5. With only the radiative loss of a perfect absorber with that gap, a film's efficiency would be 30.1%.", "Spin–orbit coupling, which is left out, narrows the least direct gap by 0.15 eV, and may move the onsets by as much.", "The onsets share the error of HSE06's gap. In our tests on 27 semiconductors to which it gave under 1 eV, HSE06 missed the measured gap by 0.2 eV on average."]}, "run_times": {"this_property": ["HSE06 single point with band energies (12 atoms, 48 k-points, bands at 9 k-points): 24 s on 32 vCPUs (AMD EPYC).", "r²SCAN+rVV10 single point with independent-particle optics (12 atoms, 80 k-points, 137 bands, k·p interpolation between the k-points): 34 s on 16 vCPUs (AMD EPYC).", "r²SCAN+rVV10 single point with independent-particle optics (12 atoms, 80 k-points, 1 k-point for the optics, 20 empty bands): 16 s on 16 vCPUs (AMD EPYC).", "Together these used 26 vCPU-minutes."]}}